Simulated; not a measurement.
{"formula": "HfMo2", "space_group": "P6_3/mmc", "property": "plasma frequency and Fermi velocity", "method": {"name": "r²SCAN", "program": "The DFT code and BoltzTraP2 26.3.1", "known_error": "In our tests on 28 metals, its plasma frequencies missed the measured ones by 13% in the median and were mostly too high, most of all in the magnets Fe and FeSn, at 1.7 and 2.6 times the measured."}, "notes": ["BoltzTraP2 interpolated the bands from 305 irreducible k-points. The sums over the Fermi surface are at 300 K, without spin–orbit coupling. The plasma frequency is Drude's, unscreened. All electrons are taken to have one mean free path λ, which isn't calculated. Correlations that make electrons heavier are left out."], "structure": {"cell": {"a": 5.353, "c": 17.341}, "sites": [["Hf", "4e", 0, 0, 0.0949], ["Hf", "4f", "1/3", "2/3", 0.1564], ["Mo", "4f", "1/3", "2/3", 0.6234], ["Mo", "6g", 0.5, 0, 0], ["Mo", "6h", 0.8365, 0.673, 0.25]], "relaxed_in": "r²SCAN", "starting_structure": "a calculated one from the Materials Project"}, "values": {"plasma_frequency_eV": 4.02, "rms_fermi_velocity_1e5_m_per_s": 4.54, "resistivity_times_mean_free_path_1e-16_ohm_m2": 15.0, "lowest_plasma_frequency_eV": 3.57, "highest_plasma_frequency_eV": 4.23, "resistivity_times_mean_free_path_along_best_axis_1e-16_ohm_m2": 14.1, "resistivity_times_mean_free_path_along_worst_axis_1e-16_ohm_m2": 17.2}, "ground_state": {"method": "r²SCAN", "program": "dft", "energy_above_hull_meV_per_atom": 8, "magnetic_order": "none"}, "notes_on_the_results": {"notes": ["The plasma frequency is 4.23 eV in the ab plane and 3.57 along c, with a root mean square of 4.02. On their own k-mesh, these sums have 0.54 states per eV and atom at the Fermi level.", "The resistivity times λ is 14.1 × 10⁻¹⁶ Ω m² in the ab plane and 17.2 along c, with a harmonic mean of 15.0.", "The remaining notes are on the crystal's structure and ground state.", "The crystal lies 8 meV per atom above another structure of this formula, a measured one (COD 1522747) in space group Fd-3m."]}, "run_times": {"this_property": ["r²SCAN single point with band energies, 7 runs (24 atoms, 192 k-points): from 15 s (bands at 24 k-points) to 99 s (bands at 320 k-points) on 16 vCPUs, summing to 7.7 min.", "BoltzTraP2, band interpolation and Boltzmann transport, 4 runs (24 atoms): from 4 s (22 bands, 24 irreducible k-points) to 8 s (22 bands, 305 irreducible k-points) on 4 vCPUs (AMD EPYC), summing to 25 s.", "Together these used 2.1 vCPU-hours."]}}